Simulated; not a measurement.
{"title": "F• breaking the Ge–Si back bond of (*Si)₂(*SiF)GeF, from the Ge side, on Si(100)-(2×1), with one F on each dimer atom", "sort": "a radical's attack on a back bond", "process": "chemical etching, by neutral molecules or atoms in a vacuum, with no ions, light or solvent", "equation": "(*Si)₂(*SiF)GeF + F(g) → (*Si)(*SiF)GeF₂ + *Si•", "notation": "A star marks an atom that is bound to the rest of the solid, a dot a dangling bond, and (g) one molecule or atom in the gas.", "surface": "Si(100)-(2×1), with one F on each dimer atom. Ge took the place of the reacting Si atom.", "molecules": ["F, fluorine atom"], "series": [{"series": "A radical breaks one of a surface atom's bonds (the etchant: F; the surface: Si(100)-(2×1), with one F on each dimer atom; the site: 1; the atom's end groups: F; the atom's bonds to the solid: 3; the atom that the radical attacks: the reacting one; the reacting element: Ge; the kind of bond: one to the solid)", "what_changes": "the bond", "here": "to *Si (a back bond)"}, {"series": "A radical breaks one of a surface atom's bonds (the etchant: F; the surface: Si(100)-(2×1), with one F on each dimer atom; the site: 1; the bond: to *Si (a back bond); the atom's end groups: F; the atom's bonds to the solid: 3; the atom that the radical attacks: the reacting one)", "what_changes": "the reacting element", "here": "Ge"}, {"series": "A radical breaks one of a surface atom's bonds (the etchant: F; the surface: Si(100)-(2×1), with one F on each dimer atom; the site: 1; the atom's end groups at first: F; the atom that the radical attacks: the reacting one; the reacting element: Ge; the kind of bond: one to the solid; the earlier steps' gas: F₂)", "what_changes": "the number of earlier steps on that atom, and where an atom has unlike bonds the one that breaks", "here": "0, (*Si)₂(*SiF)GeF, bond to *Si (a back bond)"}, {"series": "A radical breaks one of a surface atom's bonds (the etchant: X; the surface: Si(100)-(2×1), with one X on each dimer atom; the site: 1; the bond: to *Si (a back bond); the atom's end groups: X; the atom's bonds to the solid: 3; the atom that the radical attacks: the reacting one; the reacting element: Ge)", "what_changes": "the halogen X", "here": "F"}], "method": {"slab": "The slab was cut from the bulk crystal, with 7 atomic layers and an H-capped back. The lowest 2 layers and their H are held. For this record DFT relaxed all but the 32 held atoms of the slab's 80 (GeSi₅₅H₁₆F₈), in a periodic cell of 10.87 by 10.87 Å at 90° (1.18 nm²) that is 25 Å high.", "dft": "Plane-wave PAW DFT, with a cutoff of 570 eV (around which the plane waves fade out), a 2×2 mesh of k-points shifted from Γ by 0.5 and 0.5 of a step, Gaussian smearing of 0.01 eV and a dipole correction. Each gas is one molecule in a box, at the same cutoff. Structures were converged on r²SCAN+rVV10's own forces, to 0.03 eV/Å unless a doubt says otherwise, by our optimiser, in which a learned potential only chooses the next point. Each energy is then a single point with a search for lower electronic states, magnetic ones included. The values in HSE06-D3(BJ), rev-vdW-DF2 and RPBE are such single points on r²SCAN+rVV10's structures, and not those methods' own minima or saddles. RPBE has no dispersion term, so can put a state that dispersion binds, as it does a large adsorbed molecule, far too high.", "search": "Paths were searched with the potential PET-MAD (PET-MAD-S 1.6, learned from r²SCAN without spin), with D3(BJ) added. From 2 choices of reacting atoms it relaxed 101 poses with the bonds half made, tried to climb from 7 of them to saddles, and drove the bonds from 10 other starts, and found 13 paths, repeats included. The lowest paths, if any, were then tried in DFT. A lower path, or another reaction altogether, may exist. Any barrier between the gas and the path's start wasn't searched for in DFT. Beside those counts, a second search from 25 new starts, with another learned potential, offered DFT one further path. Paths that begin after some other reaction were refused. The lowest product was also sought by a second search, from new starts. Products with no other broken bond were also sought from every side of the bond. The searches for paths gave DFT none of this step. In a further try DFT led the etchant to the bond along 5 open lines, which PET-MAD had helped to choose. On a line, one of the etchant's atoms was held near points 0.2 Å apart while the rest relaxed roughly, and was then let go. Saddles were sought freely from the humps of any line that ended as asked. Of 5 starts, 3 gave the step's new bonds with no other change, and 2 took the etchant to another atom or bond. The path that is given came from that try.", "clusters": "A value “on a cluster” is the slab's in HSE06-D3(BJ), plus the named method's less HSE06-D3(BJ)'s on H15F2GeSi8, which is cut from each structure around the reacting atoms, with H on its 15 cut bonds. A gas is its own cluster. Those runs are the DFT code's, all-electron and scalar-relativistic, with the functionals in x2c-TZVPPall with added diffuse functions, and with no counterpoise correction. CCSD(T) is on restricted Hartree–Fock orbitals, with a frozen core and frozen natural orbitals, in x2c-TZVPPall, and MP2 adds the step to x2c-QZVPPall with diffuse functions, without extrapolating. Whatever the cluster leaves out, such as most of a molecule's binding by dispersion, stays the hybrid's. As a test of the cut, the change from r²SCAN+rVV10 to HSE06-D3(BJ) in the reaction energy differs by 0.06 eV between cluster and slab, or 2% of that value.", "zero_point_terms": "They are harmonic, from the vibrations of 9 atoms at and around the reacting bonds, with all the others held.", "warnings": "The optimiser's points go through the program's interface for dynamics, which can warn of a trajectory's energy whenever the search jumps to an unrelated structure. A real change of electronic state at a given structure shows against its single point, and is then listed as a doubt."}, "known_errors": ["For five abstractions of H from silanes and germane by H or Br atoms in the gas, whose measured activation energies are 0.03 to 0.22 eV, r²SCAN+rVV10 and HSE06-D3(BJ) gave no barrier, and CCSD(T) on r²SCAN+rVV10's paths was 67% too low, so all missed our mark. The highest step of one atom's removal didn't predict the measured activation energies of eight whole etches of Si and SiO₂, and missed our mark. Three of those, all by halogens or their atoms, had a stage for which no path to a stable product was found, and the other five were off by 0.8 eV on average (about 80%).", "In a random 44 steps with a whole barrier, a harder search from another seed moved that by a mean 0.04 eV (3%), and lowered no highest saddle by over 0.05 eV, but in two it found only a barrier 0.3 or 0.5 eV (5 or 48%) higher. Of eight with a partial or stray path, it lowered one by 1.05 eV (75% of those barriers' mean). Of 11 with no barrier, it gave a saddle in one. ", "Energies are electronic ones, extrapolated to no smearing, with no zero-point, thermal or entropy terms and no spin–orbit coupling. They hold for this slab and coverage, and the slab's size wasn't varied for this case."], "doubts": ["Semilocal DFT spreads an unpaired electron too widely, which usually lowers a radical's barriers, and can remove them.", "Some of these results are doubtful; see the notes after them."], "reacting_bonds": {"mechanism_searched": "The radical binds to the reacting Ge atom, and the bond parts. An attack on the bond's other atom is another step.", "site_and_mechanism": "directly", "bonds_to_form": ["Ge49–F81"], "bonds_to_break": ["Ge49–Si41"]}, "outcome": "No barrier was found along this path. DFT followed it to the reacted state. It starts 0.14 eV below the reactants apart, with the gas's nearest atom 3.2 Å from one of the surface's. The etchant was led in along one line, and was let go 2.2 Å from the atom at which it was aimed. From any point to a later one the energy rose by no more than 0.01 eV. A free etchant may well be drawn to another atom first.", "values": [{"quantity": "barrier from the path's start to its end", "definition": "No saddle was found, in r²SCAN+rVV10. The other methods didn't test that.", "eV": {"r²SCAN+rVV10": 0.0}}, {"quantity": "reaction energy", "definition": "The energy of the path's end less that of the reactants apart. It's negative where the step releases energy. The product is the minimum in which this path ends, and may not be the lowest.", "eV": {"r²SCAN+rVV10": -2.95, "CCSD(T) on a cluster": -2.6, "HSE06-D3(BJ)": -2.65, "rev-vdW-DF2": -3.1, "RPBE": -2.61, "ωB97M-V on a cluster": -2.7}, "agreement": "The slab's 3 methods with dispersion agree on the sign, and span 0.45 eV, or 15% of r²SCAN+rVV10's value. RPBE, without dispersion, has the same sign as r²SCAN+rVV10.", "zero_point_term_to_add_eV": {"r²SCAN+rVV10": 0.04}}], "notes": ["A separate search over sites and conformers found no product of this equation alone that lies more than 0.05 eV below this path's.", "rev-vdW-DF2's values are less sure, since the program warned of the path's end (changed spin)."], "states": {"about": "All of these are r²SCAN+rVV10's, unless a key names another method. An atom's number is its place in the cell, and a bonded neighbour is any atom within about 1.3 times the sum of the covalent radii, which at a saddle can be a mere contact. Energies count from the surface before the step, with any arriving gas far away. Bader's charges are left out where their basins were doubtful, and on a slab with covalent bonds between like atoms, where their signs can mislead. Löwdin's are on another scale, and are too positive by the electrons that their orbitals miss, as their mean shows. Atoms' moments are Hirshfeld's. A slab's gap and edges are those of the whole thin slab at its k-points, surface states and underside included, so they aren't the material's own. Those points omit Γ, so they can overstate even the slab's gap, and serve only to compare states. The dipole is the whole cell's, and is positive where its positive end is on top.", "in_order": [{"state": "the surface before the step", "is": "a minimum", "lengths_Å": {"Ge49–Si41": 2.39}, "bonded_neighbours_Å": {"Si41": "Si50 2.35, Si37 2.36, Si34 2.36, Ge49 2.39", "Ge49": "F73 1.75, Si48 2.39, Si41 2.39, Si52 2.46"}, "loewdin_charges_e": {"Si41": -0.02, "Ge49": 0.53, "mean of all atoms": 0.04}, "gap_eV": {"r²SCAN+rVV10": 1.43, "HSE06-D3(BJ)": 1.88}, "band_edges_from_the_vacuum_eV": {"r²SCAN+rVV10": {"highest_filled": -6.86, "lowest_empty": -5.43}, "HSE06-D3(BJ)": {"highest_filled": -7.23, "lowest_empty": -5.35}}, "dipole_e_Å": -1.1}, {"state": "the arriving gas", "is": "an atom of F", "bonded_neighbours_Å": {"F81": "none"}, "loewdin_charges_e": {"F81": 0.0, "mean of all atoms": 0.0}, "moments_muB": {"molecule": 1.0, "F81": 1.0}}, {"state": "the path's start", "is": "no minimum, but the outer end of the line along which the etchant was led", "energy_eV": -0.14, "lengths_Å": {"Ge49–F81": 4.43, "Ge49–Si41": 2.4}}, {"state": "the path's end", "is": "a minimum", "energy_eV": -2.95, "lengths_Å": {"Ge49–F81": 1.77, "Ge49–Si41": 3.1}, "bonded_neighbours_Å": {"Si41": "Si37 2.33, Si50 2.34, Si34 2.35", "Ge49": "F73 1.74, F81 1.77, Si48 2.42, Si52 2.44", "F81": "Ge49 1.77"}, "loewdin_charges_e": {"Si41": 0.01, "Ge49": 0.93, "F81": -0.48, "mean of all atoms": 0.04}, "moments_muB": {"cell": 1.0, "Si41": 0.44}, "gap_eV": {"r²SCAN+rVV10": 0.64, "HSE06-D3(BJ)": 0.97}, "dipole_e_Å": -1.19}]}, "structures": {"about": "Positions in Å of the reacting groups and the atoms that hold them, with the vacuum along +z. The minima and saddles are r²SCAN+rVV10's. The slab is periodic in its plane, so two bonded atoms may be printed a cell apart.", "the path's start": "Si34 2.72 8.16 12.46; Si37 5.44 5.44 12.26; Si41 4.16 6.78 13.72; Si48 1.38 4.00 13.72; Ge49 3.24 4.92 14.92; Si50 5.95 7.67 14.95; Si52 4.98 3.18 14.95; F73 2.79 5.38 16.54; F81 2.66 3.48 19.07", "the path's end": "Si34 2.71 8.18 12.45; Si37 5.42 5.42 12.25; Si41 4.18 6.80 13.66; Si48 1.38 4.01 13.75; Ge49 3.13 4.43 15.37; Si50 5.92 7.65 14.96; Si52 5.13 3.09 14.96; F73 3.13 5.88 16.33; F81 2.55 3.29 16.59"}, "notes_on_the_results": {"doubts": ["The program warned of the electronic state or energy of the path's end (changed spin)."]}, "run_times": ["r²SCAN+rVV10 relaxation, with the learned potential PET-MAD choosing the steps, 6 runs (80 to 81 atoms): 29 to 1,956 s each on 16 vCPUs (AMD EPYC, Intel Xeon).", "r²SCAN+rVV10 single point, with a search for lower electronic states, 10 runs (80 to 81 atoms): 47 to 899 s each on 16 vCPUs (AMD EPYC, Intel Xeon).", "search for the step's paths with the learned potential PET-MAD and D3(BJ), 2 runs (81 atoms): 516 to 1,043 s each on 16 vCPUs (AMD EPYC, Intel Xeon).", "starts for a second search with the learned potential PET-MAD and D3(BJ), 2 runs (81 atoms): 86 to 89 s each on 8 vCPUs (Intel Xeon).", "searches for saddles and their ends with a learned potential, and not DFT, 2 runs (81 atoms): 16 to 99 s each on one shared H100.", "single points on a second search's paths with the learned potential PET-MAD and D3(BJ) (81 atoms): 50 s on 4 vCPUs (Intel Xeon).", "r²SCAN+rVV10 relaxation of a molecule in the DFT code, with the learned potential PET-MAD choosing the steps (1 atoms): 19 s on 8 vCPUs (AMD EPYC).", "r²SCAN+rVV10 single point of a molecule in the DFT code, with a search for lower electronic states (1 atoms): 22 s on 8 vCPUs (AMD EPYC).", "r²SCAN+rVV10 search for saddles and their ends in the DFT code, with the learned potential PET-MAD choosing the steps, 2 runs (81 atoms): 1,576 to 16,479 s each on 16 vCPUs (AMD EPYC, Intel Xeon).", "search for the lowest product with the learned potential PET-MAD and D3(BJ) (81 atoms): 116 s on 16 vCPUs (Intel Xeon).", "rev-vdW-DF2 single point of a molecule in the DFT code, with a search for lower electronic states (1 atoms): 17 s on 8 vCPUs (AMD EPYC).", "RPBE single point of a molecule in the DFT code, with a search for lower electronic states (1 atoms): 8 s on 8 vCPUs (AMD EPYC).", "HSE06-D3(BJ) single point of a molecule in the DFT code, with a search for lower electronic states (1 atoms): 10 s on 8 vCPUs (AMD EPYC).", "rev-vdW-DF2 single point, with a search for lower electronic states, 3 runs (80 to 81 atoms): 36 to 105 s each on 16 vCPUs (AMD EPYC, Intel Xeon).", "RPBE single point, with a search for lower electronic states, 3 runs (80 to 81 atoms): 35 to 152 s each on 16 vCPUs (AMD EPYC).", "HSE06-D3(BJ) single point, with a search for lower electronic states, 3 runs (80 to 81 atoms): 17 to 42 s each on one H100.", "r²SCAN+rVV10 force constants by finite differences in the DFT code, 4 runs (80 to 81 atoms): 287 to 2,172 s each on 16 vCPUs (AMD EPYC, Intel Xeon, Intel Xeon 6975P-C).", "r²SCAN+rVV10 force constants by finite differences in the DFT code (1 atoms): 24 s on 8 vCPUs (AMD EPYC).", "single points of a molecule or a capped cluster in HSE06-D3(BJ), ωB97M-V, r²SCAN+rVV10, in a triple-zeta basis, in the DFT code, 5 runs (1 to 29 atoms): 3 to 108 s each on 8 vCPUs (AMD EPYC, AMD EPYC 9755, Intel Xeon).", "CCSD(T) of a molecule or a capped cluster in a triple-zeta basis, with MP2 in a quadruple-zeta one, in the DFT code, 4 runs (25 to 29 atoms): 147 to 1,538 s each on 32 vCPUs (AMD EPYC, Intel Xeon).", "CCSD(T) of a molecule or a capped cluster in a triple-zeta basis, with MP2 in a quadruple-zeta one, in the DFT code (1 atoms): 5 s on 8 vCPUs (AMD EPYC).", "search for open lines to the bond with the learned potential PET-MAD and D3(BJ) (81 atoms): 732 s on 16 vCPUs (AMD EPYC).", "r²SCAN+rVV10 search for a direct attack in the DFT code, with the learned potential PET-MAD choosing the steps, 5 runs (81 atoms): 883 to 3,604 s each on 16 vCPUs (AMD EPYC, Intel Xeon).", "first guesses at the step's saddles with the learned potential PET-MAD and D3(BJ) (81 atoms): 63 s on 16 vCPUs (Intel Xeon).", "relaxations with a learned potential, and not DFT (81 atoms): 18 s on one shared H100.", "checks of the proposed structures with the learned potential PET-MAD and D3(BJ) (81 atoms): 24 s on 8 vCPUs (Intel Xeon).", "search for an intact product with the learned potential PET-MAD and D3(BJ) (81 atoms): 190 s on 16 vCPUs (Intel Xeon)."]}